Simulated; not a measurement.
{"formula": "Ba2SrAs4", "space_group": "Fdd2", "property": "self-trapping of a carrier as a small polaron", "of": {"carrier": "hole"}, "method": {"name": "r²SCAN+rVV10 supercell at one k-point, searched from several distortions in PBEsol, with the carrier's self-interaction avoided by taking its energy from an orbital of the distorted, neutral cell and its forces from a run with a twentieth of it", "program": "VASP 6.6.1, with our DFT code for the permittivities", "known_error": "In 34 cases in oxides and halides, of which only three were free holes, it agreed with measurement on whether a carrier traps itself."}, "notes": ["A starting distortion around a single atom was calculated for As and Ba, and for no other element."], "caution": "The crystal's structure or ground state is in some doubt; see the notes after the results.", "values": {"trapping_energy_eV": 0.0}, "structure": {"cell": {"a": 15.409, "b": 18.753, "c": 6.078}, "sites": [["Ba", "16b", -0.0008, 0.168, 0], ["Sr", "8a", 0, 0, 0.5172], ["As", "16b", 0.0819, 0, 0.0145], ["As", "16b", 0.0943, 0.3287, 0.9967]], "relaxed_in": "r²SCAN+rVV10", "starting_structure": "a calculated one, made by putting other elements into a structure from the Materials Project or the Crystallography Open Database and relaxing it with the learned potential PET-OMat"}, "ground_state": {"method": "r²SCAN+rVV10", "program": "our DFT code", "energy_above_hull_meV_per_atom": 7, "magnetic_order": "none"}, "notes_on_the_results": {"notes": ["The supercell has 56 atoms, and its images lie 12.2 Å apart. In that cell, at one mean-value k-point, away from Γ, VASP relaxed seven starting distortions with PBEsol, in which none bound the hole, and then the likeliest of them with r²SCAN+rVV10. In r²SCAN+rVV10, at that k-point, the undistorted cell's highest filled orbital is 84% on As and 12% on Ba, counting only what lies within spheres about the atoms.", "No self-trapped hole was found. From the likeliest starting structure it spread too far to count as localised in both functionals, even when the forces that it exerts on the atoms were artificially increased. So the trapping energy is given as 0. A large polaron, wider than the cell, isn't ruled out.", "The remaining notes are on the crystal's structure and ground state.", "At its size, the gap in r²SCAN+rVV10 is typically 20 to 40% too narrow, by our tests, and can be under half the real one."]}, "run_times": {"this_property": ["Our DFT code, r²SCAN single point, 2 runs (14 atoms): 17 s (24 k-points) and 42 s (96 k-points) on 4 vCPUs (AMD EPYC).", "Our DFT code, r²SCAN single point with band energies (14 atoms, 48 k-points, bands at 88 k-points): 30 s on 16 vCPUs (AMD EPYC).", "Our DFT code, r²SCAN single point with band energies (14 atoms, 48 k-points, bands at 4 k-points): 28 s on 4 vCPUs (AMD EPYC).", "Our DFT code, r²SCAN DFPT Γ-point phonons, permittivity and Born charges with their ground state (14 atoms, 48 k-points, further k-points of its own for the field's response): 2.4 min on 16 vCPUs (AMD EPYC).", "pydefect, finite-size charge corrections, 6 runs: 2 to 4 s each on 4 vCPUs (AMD EPYC), summing to 20 s."]}}